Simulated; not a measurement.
{"formula": "Ba2ZnBiAs", "space_group": "P2_1/m", "property": "lattice thermal conductivity", "of": {"temperature_K": 600}, "method": {"name": "the phonons' Boltzmann equation with three-phonon, four-phonon and isotope scattering, and wave-like tunnelling between branches, on forces from r²SCAN+rVV10", "program": "The DFT code, phono3py 4.13 and FourPhonon 1.3, with our own scripts for the force constants", "known_error": "In our tests near 300 K, some in PBEsol, crystals that were too anharmonic for this method or had imaginary modes came out at 0.3 to 4 times the measured value."}, "notes": ["Bi and As are ordered here on sites with like surroundings, over which a real sample may mix them at random. The conductivity is the ordered model's. Scattering by disorder is left out, so the disordered alloy's may be several times lower, above all where it mixes unlike masses.", "An element's sites are numbered in the order in which the structure lists them.", "Wavevectors q are in the reciprocal axes of the conventional cell.", "The vibrations are calculated without spin–orbit coupling, which can shift them with such heavy atoms.", "The remaining notes are on the crystal's structure and ground state.", "Without spin–orbit coupling, the gap in r²SCAN+rVV10 of a compound of Pb, Bi or Po can be far wider than the real one, as it is in PbTe and Bi₂Te₃.", "With spin–orbit coupling a gap in r²SCAN+rVV10 is usually too narrow, so it needn't be nearer the real one than the gap without."], "caution": "Some of these results are doubtful; see the notes after them.", "values": {"conductivity_W_per_m_K": null}, "structure": {"cell": {"a": 7.86, "b": 4.691, "c": 10.046, "beta": 106.4}, "sites": [["Ba", "2e", 0.1993, 0.25, 0.3982], ["Ba", "2e", 0.2369, 0.25, 0.9682], ["Zn", "2e", 0.5179, 0.25, 0.7378], ["Bi", "2e", 0.6798, 0.25, 0.3036], ["As", "2e", 0.8286, 0.25, 0.8261]], "relaxed_in": "r²SCAN+rVV10", "starting_structure": "a calculated one from the Alexandria database"}, "ground_state": {"method": "r²SCAN+rVV10", "program": "dft", "energy_above_hull_meV_per_atom": 26, "magnetic_order": "none"}, "notes_on_the_results": {"notes": ["The conductivity isn't settled, since in displacements as large as thermal motion's at 600 K the cubic forces are 31.1% of the harmonic ones, and we trust force constants of the lattice at rest only up to 30%. Its phonons' widths are on average 4.8% of their frequencies. The fitted force constants give no imaginary phonon.", "The solution itself came to 0.65 W/(m K), as a mean over directions. That and the figures below may be far off, and count as no values. In our tests, crystals that were too anharmonic mostly came out at 0.4 to 0.9 times their measured conductivities, but CuI at 4 times. The force constants were fitted to the forces in 142 randomly displaced supercells, with Born charges found by perturbation theory with r²SCAN.", "By direction, the solution came to 0.40 W/(m K) along a, 1.08 along b and 0.46 along c, and its principal values are 0.39, 0.49 and 1.08. The lowest lies 16° from a.", "The heat capacity is 1.16 MJ/(m³ K). In displacements as large as classical thermal motion's, the cubic forces are 31% of the harmonic ones. The strongest bonds set that figure, which says little of a loosely held atom. Over all the modes, most of which carry little heat, the phonons' widths are on average 4.8% of their frequencies, and would be 3.1% without four-phonon scattering. Four-phonon collisions make 18% of the scattering of those that carry the heat.", "Half of the heat is carried by phonons below 28 cm⁻¹, and nine tenths below 72, in a spectrum that reaches 265 and whose widest gap runs from 162 to 246. Half is carried by free paths of over 9.6 nm, in modes that hold 1.2% of the heat capacity. Half is carried by phonons that are faster than 1.5 km/s, and half by those that live longer than 5.9 ps. These medians follow whichever modes still carry the heat, so more scattering can raise them. Those figures are of the mean over directions. In the worst one, half of the heat is carried by modes that hold 0.44% of the heat capacity, and the carriers' velocities have a median component that way of 1.0 km/s, and their lifetimes a median of 7.2 ps. In the best, those are 1.0%, 1.3 km/s and 4.9 ps.", "By frequency, in steps of 10 cm⁻¹ from zero, the shares of the heat are 7, 26, 20, 14, 9, 6, 6, 5, 2 and 1%, with 4% above 100. By branch, counted from the lowest at each wavevector, the first 6 carry 21, 24, 23, 4, 3 and 2%, and the other 24 together 22%.", "These are the 8 modes with the largest shares of the heat on this mesh of 945 wavevectors, each with its number of equivalent wavevectors, its frequency, speed and lifetime, and their joint share: branch 3 at q = (0, 1/15, 0), ×2, 17 cm⁻¹, 3.5 km/s, 45 ps, 4.5%; branch 3 at q = (1/9, 1/15, 0), ×4, 21 cm⁻¹, 3.1 km/s, 21 ps, 2.8%; branch 3 at q = (0, 0, 1/7), ×2, 14 cm⁻¹, 2.8 km/s, 37 ps, 2.5%; branch 1 at q = (0, 1/15, 0), ×2, 8 cm⁻¹, 1.7 km/s, 100 ps, 2.3%; branch 2 at q = (1/9, 0, 0), ×2, 8 cm⁻¹, 1.6 km/s, 120 ps, 2.3%; branch 2 at q = (0, 1/15, 1/7), ×4, 12 cm⁻¹, 1.7 km/s, 53 ps, 2.2%; branch 1 at q = (0, 1/15, 1/7), ×4, 10 cm⁻¹, 1.6 km/s, 34 ps, 1.2%; branch 3 at q = (1/9, 0, −1/7), ×2, 14 cm⁻¹, 2.4 km/s, 23 ps, 1.1%. The modes nearest Γ also stand for the longer waves that the mesh misses, so their shares, and those of the lowest frequencies, depend on the mesh. The four-phonon rates are sampled at random, so the lifetime and share of a mode that is scattered mostly that way can be far off.", "It would be 23% higher without four-phonon scattering, the same with one isotope of each element, and 1% lower by relaxation times, which treat every collision as resisting the flow. Tunnelling between modes gives 17% of it, or 0.11 W/(m K), which is left out of the shares of the heat above. Our own correction for the longest sound waves, which phono3py's mesh samples poorly, gives 10% of the conductivity. In grains of 100 nm, whose walls scatter every phonon, it is 0.54 W/(m K), or 83% as much. That includes 0.11 W/(m K) of tunnelling, which was calculated again with the walls' scattering added to the modes' widths. Of the heat in those grains, tunnelling aside, half is carried below 33 cm⁻¹ and nine tenths below 77, and the lowest three branches carry 61%. With tunnelling, the conductivity within such a grain is 0.33 W/(m K) along a, 0.90 along b and 0.39 along c. Tunnelling isn't calculated again for the mean values without four-phonon scattering and with one isotope of each element, but is held at 0.11 W/(m K).", "By the fitted force constants, the lowest optical mode at Γ is 35 cm⁻¹, moving the atoms mostly along c, with 54% of its kinetic energy on Bi, 31% on Ba (16% on Ba2 and 14% on Ba1) and 13% on As; and the lowest mode of the waves that double the cell, at q = (0, 0, 1/2), is 19 cm⁻¹, moving the atoms mostly along a, with 38% of its kinetic energy on Bi, 34% on Ba (28% on Ba2), 15% on As and 13% on Zn. Under 40 cm⁻¹ the fit can be off by tens of cm⁻¹, and can hide a weak instability. A mode can be low because its atoms are heavy, so these shares needn't show which atom is held most loosely.", "At 600 K its phonons are strongly damped. Heat then also shifts their frequencies, which is left out, and can change the value by a third or more.", "A separate calculation of its harmonic spectrum, by frozen waves, found no imaginary mode at its own wavevectors."]}, "run_times": {"this_property": ["Drawing of randomly displaced supercells: 1 s on 4 vCPUs (AMD EPYC).", "r²SCAN+rVV10 single point, 146 runs: from 14 s (30 atoms, 18 k-points) to 94 s (50 atoms, 40 k-points) on 16 vCPUs, summing to 81 min.", "r²SCAN DFPT permittivity and Born charges with their ground state (10 atoms, 120 k-points, further k-points of its own for the field's response): 1.8 min on 16 vCPUs (AMD EPYC).", "phono3py and FourPhonon, phonon Boltzmann transport with three-phonon scattering and randomly sampled four-phonon processes, after a fit of force constants to given forces (10 atoms, 945 three-phonon q-points): 8.8 min on 16 vCPUs (AMD EPYC).", "Together these used 25 vCPU-hours."]}}